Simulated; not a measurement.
{"formula": "RhGeRuO6", "space_group": "P4_2nm", "property": "band gap", "method": {"name": "HSE06, without phonons or spin–orbit coupling", "program": "dft", "known_error": "In our one test on a magnet of a 4d or 5d metal HSE06's gap was about 2 eV wider than the measured one, and in 44 magnetic insulators of 3d metals it missed by 0.7 eV on average."}, "notes": ["HSE06's band edges were sought on its k-mesh, at points where the ground state's bands lie at or near their edges, and where its own levels pointed to a narrower gap. So a place that symmetry doesn't fix is usually taken from those bands, and is only rough.", "An atomic sphere holds only a third to three quarters of a 4d or 5d ion's spin.", "Coordinates of k are in the reciprocal axes of the conventional cell.", "The remaining notes are on the crystal's structure and ground state.", "Without a U, r²SCAN can turn an insulating oxide or halide with moments into a metal.", "r²SCAN can give a metal moments that are too large, or that the real one lacks, and can choose the wrong order."], "caution": "Some of these results are doubtful; see the notes after them.", "values": {"band_gap_eV": 1.13, "gap_type": "direct", "valence_top_at": "near k = (0.5, 0.14, 0.5)", "conduction_bottom_at": "near k = (0.5, 0.14, 0.5)", "least_direct_gap_eV": 1.13, "sizes_of_the_largest_moments_within_atomic_spheres_μB": {"Ru": 1.08, "Rh": 0.48}}, "structure": {"cell": {"a": 4.465, "c": 9.11}, "sites": [["Rh", "2a", 0, 0, 0], ["Ge", "2a", 0, 0, 0.3324], ["Ru", "2a", 0, 0, 0.6634], ["O", "4c", 0.1899, 0.1899, 0.495], ["O", "4c", 0.1938, 0.1938, 0.1719], ["O", "4c", 0.2003, 0.2003, 0.8313]], "relaxed_in": "r²SCAN", "starting_structure": "a calculated one from the Alexandria database"}, "ground_state": {"method": "r²SCAN", "program": "dft", "energy_above_hull_meV_per_atom": 47, "band_gap_eV": 0.0, "magnetic_order": "ferromagnetic"}, "notes_on_the_results": {"notes": ["Both edges belong to the majority spin.", "HSE06 can hold up moments and open a false gap in a compound of a 4d or 5d metal that is really a metal, as many ruthenates and molybdates are.", "The structure was relaxed as a metal's, since r²SCAN leaves it no gap.", "The remaining notes are on the crystal's structure and ground state.", "The ground state leaves out spin–orbit coupling, which is strong on Ru, and can change or remove the moments, and with them the order and any gap."]}, "run_times": {"this_property": ["HSE06 single point with band energies, 4 runs (18 atoms, 72 k-points, spin-polarised): from 59 s (bands at 6 k-points) to 92 s (bands at 7 k-points) on 16 vCPUs (AMD EPYC), summing to 4.6 min."]}}